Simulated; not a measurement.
{"formula": "Y2AgSi2", "space_group": "P4/mbm", "property": "orbital make-up of the electronic states", "method": {"name": "r²SCAN, with Löwdin's projections of the states", "program": "our DFT code", "known_error": "In our tests on 61 crystals, our DFT code and VASP agreed within 0.05 eV on a centre and 1 point on a share nine times in ten, but another choice of orbitals often changes a share by 10 to 60% of itself, and typically moves a centre by 0.1 eV, or by 0.3 for an early metal's d and 0.7 for a metal's p."}, "notes": ["Our DFT code projects the states on free atoms' orbitals, made orthogonal by Löwdin's method, and our own script averages over energy, so counts and shares are approximate.", "A shell's centre is the mean energy of the middle 80% of its filled states, over all its element's atoms, and its marks are the means around their 10% and 90% points. Its count includes its share of the bonds, so a formally empty shell has one too.", "Energies are from the Fermi level, and states are counted down to −12 eV, or −17 for Y 4d and Si 3p. A shell may have gaps between its marks, so its centre is a mean and needn't be a level. Weight in a distant band can pull a mark far out, and the centre too.", "Densities of states are of both spins, and are converged to about 5%, except beside narrow peaks and in dips. Those at the Fermi level are averaged over about 0.1 eV, so beside a steep edge they take in its tail.", "The rest of the states lies in shells that aren't named, such as most elements' outer s, or in no orbital, as between the atoms. Most metals' empty p shells aren't projected on, so their neighbours' counts and shares take in part of that weight.", "The d shell of Y is wide enough to take in part of the neighbours' states, so its weight in the filled states and at the Fermi level can be too high."], "values": {"filled_shells": {"Y 4d": {"electrons_per_atom": 2.2, "centre_eV": -2.17, "lower_mark_eV": -6.8, "upper_mark_eV": -0.3}, "Ag 4d": {"electrons_per_atom": 9.7, "centre_eV": -4.99, "lower_mark_eV": -5.5, "upper_mark_eV": -4.1}, "Si 3p": {"electrons_per_atom": 3.1, "centre_eV": -2.71, "lower_mark_eV": -5.9, "upper_mark_eV": -0.8}}, "states_at_the_fermi_level_per_eV_per_atom": 0.5, "mean_states_per_eV_per_atom_in_ranges_from_the_fermi_level": {"−1.5 to 0 eV": 0.55, "−0.3 to 0 eV": 0.51, "0 to 0.3 eV": 0.38, "0 to 1.5 eV": 0.3}, "shares_at_the_fermi_level_percent": {"Y 4d": 63, "Si 3p": 19, "Ag 4d": 4, "the rest": 15}, "states_at_the_fermi_level_per_eV_per_atom_of_its_element": {"Y 4d": 0.79, "Ag 4d": 0.091, "Si 3p": 0.23}}, "structure": {"cell": {"a": 6.994, "c": 4.266}, "sites": [["Y", "4g", 0.1766, 0.6766, 0], ["Ag", "2b", 0, 0, 0.5], ["Si", "4h", 0.3797, 0.8797, 0.5]], "relaxed_in": "r²SCAN", "starting_structure": "a calculated one from the Open Quantum Materials Database"}, "ground_state": {"method": "r²SCAN", "program": "our DFT code", "energy_above_hull_meV_per_atom": 38, "magnetic_order": "none"}, "notes_on_the_results": {"notes": ["Within 1.5 eV of the Fermi level the density of states, per eV and atom and averaged over about 0.1 eV, is highest (0.81) at −0.75 eV. It stays above half of that from −2.93 to −0.38 eV, which reaches beyond those 1.5 eV. Within 1.5 eV of the Fermi level it is lowest (0.22) at +0.55 eV."]}, "run_times": {"this_property": ["Our DFT code, r²SCAN single point with density of states (10 atoms, 200 k-points, 1,600-point k-mesh for the density of states): 14 s on 16 vCPUs (AMD EPYC)."]}}